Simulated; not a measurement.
{"formula": "CoFeTa4O12", "space_group": "Cmmm", "property": "altermagnetism and spin splitting", "method": {"name": "r²SCAN+U (U = 2.3 eV on Co and 2.5 eV on Fe)", "program": "dft", "known_error": "Its classing of a given order agreed with a second analysis for all 137 antiferromagnets in our tests, so it is as sure as the calculated order and structure."}, "notes": ["These values belong to the calculated collinear order, which may well not be the real one, and another order would have others.", "The values leave out spin–orbit coupling.", "The remaining notes are on the crystal's structure and ground state.", "In our tests on oxides, the gap in r²SCAN with a U missed measured ones by 0.5 eV on average, and was about as often too wide as too narrow.", "r²SCAN+U can choose the wrong magnetic order, or give one to a crystal that really has none."], "structure": {"cell": {"a": 6.718, "b": 6.745, "c": 9.182}, "sites": [["Co", "2a", 0, 0, 0], ["Fe", "2c", 0.5, 0, 0.5], ["Ta", "4k", 0, 0, 0.3302], ["Ta", "4l", 0, 0.5, 0.1685], ["O", "4h", 0.1889, 0, 0.5], ["O", "4i", 0, 0.3119, 0], ["O", "8n", 0, 0.2932, 0.32], ["O", "8o", 0.2046, 0, 0.1769]], "relaxed_in": "r²SCAN+U (U = 2.3 eV on Co and 2.5 eV on Fe)", "starting_structure": "a calculated one from the Materials Project"}, "values": {"is_altermagnet": false, "largest_spin_moment_within_a_sphere_μB": 3.48}, "ground_state": {"method": "r²SCAN+U", "program": "dft", "energy_above_hull_meV_per_atom": 0, "magnetic_order": "antiferromagnetic"}, "notes_on_the_results": {"notes": ["In the calculated order, spins are opposed in half of the Co–Co pairs at 4.76 Å and in half of the Fe–Fe pairs at 4.76 Å. The real crystal's pattern can be another.", "It isn't an altermagnet, since a translation takes one spin's atoms to the other's, which makes the two spins' bands the same at every k-point. None of the orders that were searched is one."]}}